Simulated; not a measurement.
{"material": "amorphous SiO₂/largely crystalline HfO₂ with an oxide layer of 75% Ho and 25% Ti", "family": "dipole layers between amorphous silica and largely crystalline hafnia", "design": {"dopant": "Ti", "codopant": "Ho", "share": 75}, "added_cations_1e14_per_cm2": {"Ho": 5.44, "Ti": 1.81}, "method": "Learned potentials made this structure. NEP89 quenched the two films, and PET-MAD relaxed them, and then, with every mass set to 25 u, melted the middle of the stack at 5000 K, held it at 3200 K for 4.5 ps, cooled it to 1400 K in 9 ps and then to 100 K, and relaxed it. r²SCAN in our DFT code at 500 eV (PAW, Γ point, dipole correction) then relaxed it for up to 12 steps, towards 0.12 eV/Å. Atoms tagged 0 stayed where the potentials put them, and those tagged 2 moved as one body. The undoped stacks' and crystalline oxides' values were calculated beforehand in our DFT code, with the same PAW files. A threshold shift is the vacuum step of a blank, which is the same stack with a layer of HfO₂, less this stack's. The learned potential is poor for open 4f shells, so it melted Y in place of Ho, and only the DFT relaxation tells the two apart. There Ho is trivalent, with its 4f electrons held in the core, so their levels are left out of the gap.", "check_against_measurements": "This method missed its check: for six elements, differences between mean shifts were 0.32 V off, where 0.25 was allowed and predicting no change gives 0.44. That supports a large change's direction, and not its size. The other quantities are unchecked. No measured shift was compared for Ho. Measured with Ti alone, in other stacks: about +0.25 V for 1 nm of its oxide (Maeng et al., Applied Physics Letters 96, 082905, 2010).", "limits": "There is no silicon channel, gate metal or fixed charge, and the layer was put at the interface by hand. The potentials have no explicit long-range electrostatics. PET-MAD's energies favour large dipoles more than r²SCAN's do, so it probably exaggerates differences between layers. The slab's free faces can set its gap. The melt's height is fixed by an assumed volume for each oxide, which the added thickness mostly repeats.", "note": "This is one small glass. Its step scatters from glass to glass by 0.6 to 1.2 V, depending on the layer, so only the mean of many is a prediction. A state's shares are as our DFT code divides it among the atoms, and another division would give other shares.", "caution": "Some of these results are doubtful; see the notes after them.", "zero_of_the_shifts": "The blank only adds HfO₂ to HfO₂, which should shift nothing, yet its vacuum step lies 0.26 ± 0.05 V from that of the stack with no layer, for an unknown cause. So the zero of these shifts is unsure by about that much, and those from the blank were mostly more negative than the measured ones. This layer's mean shift is negative from the blank and positive from the stack with no layer, so the calculation doesn't show which way it moves a threshold.", "threshold_shift_of_all_cells_V": {"mean": -0.199, "standard_error": 0.074, "cells": 127, "mean_from_the_stack_with_no_layer": 0.061}, "r2SCAN": {"vacuum_step_hafnia_less_silica_eV": -1.664, "slab_gap_eV": 2.969, "highest_filled_state_shares": {"O": 0.93, "Si": 0.01, "Hf": 0.01, "Ho": 0.05, "Ti": 0.0}, "lowest_empty_state_shares": {"O": 0.19, "Si": 0.01, "Hf": 0.03, "Ho": 0.0, "Ti": 0.76}, "threshold_shift_V": -0.038, "largest_force_left_eV_per_angstrom": 0.102, "dopants": {"Ho": {"effective_coordination_number": 5.43, "oxygen_bond_angstrom": 2.246, "share_of_its_oxygens_on_Si": 0.43, "share_of_its_oxygens_on_Hf": 0.43}, "Ti": {"effective_coordination_number": 4.25, "oxygen_bond_angstrom": 1.876, "share_of_its_oxygens_on_Si": 0.33, "share_of_its_oxygens_on_Hf": 0.56}}, "Si_O_Si_bridges": 43, "oxygens_on_one_Si": 10, "O_O_bonds": 0}, "structure_from_the_learned_potentials": {"cell_angstrom": [10.5, 10.5, 29.0], "elements": "O O O O O Si Si Si Si O Si Si O O O O O O O O Si Si O O Si Si O O O O Si O O Si Si O O Si O O Si Si Si Si O Si O O O O O O Si Si O O O Si O O O O O Si O O O O O Si O O Hf O Hf Hf Hf Hf O O O O O O O O O O O Hf O O O O O O O O O O O O O O Hf Hf Hf O O O O O Hf Hf Hf O O O O O Hf Hf Hf Hf Hf Hf O Hf O Hf Hf O O O O O Hf Hf O O Hf O O O Ho Ho O O O O O O Ho O Ho Ti Ho O Ho O O O O Ti O", "tags": "011010011110010011100101011000111100001111111011100001110000000000111001221111211121211221222121121212211212212121211212122122221122111121222112111111111111111111111", "positions_angstrom": [[1.5, 6.109, 8.578], [3.642, 3.442, 16.074], [2.031, 7.959, 17.919], [9.453, 1.032, 5.251], [7.16, 6.939, 12.792], [4.208, 8.184, 6.256], [9.647, 2.476, 6.046], [6.575, 5.644, 11.94], [7.051, 8.532, 13.164], [0.069, 5.673, 13.081], [8.047, 4.595, 9.447], [3.072, 6.487, 8.445], [7.533, 4.379, 7.948], [6.841, 4.41, 12.946], [8.498, 3.562, 5.633], [2.8, 2.696, 7.57], [2.668, 1.868, 9.972], [9.911, 9.255, 14.742], [5.286, 2.777, 11.109], [9.347, 2.106, 7.609], [7.524, 4.675, 6.361], [6.785, 2.152, 10.861], [7.769, 8.031, 7.69], [3.173, 4.269, 10.886], [6.704, 9.218, 7.72], [10.493, 6.451, 8.933], [5.008, 5.948, 11.791], [3.265, 4.152, 5.486], [8.193, 6.123, 5.977], [9.105, 8.671, 5.45], [3.564, 2.705, 11.076], [7.766, 1.527, 12.033], [9.092, 0.386, 9.839], [8.629, 0.237, 11.448], [9.963, 10.041, 5.763], [0.976, 9.902, 5.243], [5.645, 8.907, 6.535], [2.952, 1.328, 8.435], [6.499, 0.752, 10.133], [1.603, 10.312, 13.959], [3.532, 5.816, 11.216], [0.727, 6.795, 12.058], [0.202, 9.705, 13.387], [0.012, 5.451, 14.753], [9.548, 5.153, 9.165], [2.338, 2.895, 6.014], [10.011, 0.186, 12.313], [3.619, 6.735, 9.906], [2.322, 6.44, 12.093], [3.351, 7.867, 7.61], [0.69, 3.065, 5.882], [9.98, 10.101, 7.385], [4.397, 5.188, 6.124], [5.193, 10.342, 9.804], [5.855, 9.05, 9.091], [3.313, 2.142, 12.55], [5.934, 4.643, 5.921], [2.359, 10.478, 5.858], [3.961, 5.355, 7.693], [3.424, 9.337, 5.436], [2.252, 0.192, 7.491], [2.692, 1.472, 5.264], [4.458, 0.77, 8.699], [8.807, 7.499, 6.583], [10.143, 7.243, 7.446], [4.354, 6.725, 5.51], [0.11, 6.976, 10.524], [7.805, 3.134, 10.091], [7.274, 5.601, 10.464], [9.003, 0.622, 8.166], [7.481, 0.161, 7.737], [5.514, 9.008, 13.424], [3.994, 5.127, 23.328], [5.144, 3.376, 23.753], [8.2, 8.66, 19.65], [5.247, 3.374, 17.492], [0.43, 6.752, 18.472], [0.193, 0.468, 18.268], [10.394, 3.385, 23.757], [3.99, 10.462, 19.817], [9.644, 5.019, 18.349], [1.57, 2.118, 17.927], [2.702, 3.383, 23.703], [1.582, 6.845, 20.134], [5.464, 5.127, 21.939], [1.392, 10.414, 16.814], [9.393, 7.06, 19.774], [5.463, 8.629, 21.936], [10.39, 10.384, 23.752], [5.434, 0.028, 18.325], [7.948, 10.383, 23.702], [7.99, 8.632, 21.745], [5.465, 1.63, 21.934], [1.469, 0.015, 19.849], [2.699, 10.38, 23.699], [5.816, 10.043, 16.406], [0.35, 3.971, 15.534], [2.743, 1.635, 21.744], [1.255, 6.367, 15.327], [2.741, 8.634, 21.74], [7.37, 3.425, 20.159], [5.141, 10.379, 23.749], [5.138, 6.877, 23.751], [1.678, 5.118, 17.991], [5.607, 6.827, 18.325], [1.329, 10.385, 22.226], [2.897, 1.735, 19.584], [7.992, 5.131, 21.747], [10.39, 6.882, 23.753], [8.991, 10.488, 17.015], [7.947, 6.886, 23.702], [6.322, 3.582, 15.824], [6.582, 3.379, 22.227], [7.992, 1.595, 19.578], [1.332, 3.386, 22.228], [4.642, 8.627, 18.254], [6.831, 6.918, 20.065], [7.994, 1.635, 21.746], [6.774, 10.323, 19.986], [7.951, 3.383, 23.704], [3.021, 5.016, 19.619], [3.991, 8.628, 23.325], [9.242, 8.632, 23.33], [8.073, 5.254, 19.608], [6.578, 6.879, 22.228], [9.245, 5.132, 23.331], [2.697, 6.884, 23.695], [3.997, 1.629, 23.328], [4.199, 3.349, 19.518], [0.336, 3.664, 17.517], [6.58, 10.38, 22.227], [0.213, 8.634, 21.94], [1.668, 3.419, 20.156], [6.784, 5.096, 18.116], [9.294, 10.335, 19.656], [4.128, 6.783, 19.854], [9.245, 1.634, 23.331], [3.064, 8.542, 19.574], [0.215, 1.638, 21.94], [2.742, 5.129, 21.742], [1.327, 6.883, 22.224], [4.089, 1.457, 17.744], [9.578, 2.239, 18.449], [0.213, 5.133, 21.938], [2.747, 1.433, 15.944], [3.646, 10.331, 13.042], [7.416, 8.288, 17.839], [6.562, 1.804, 18.222], [9.044, 5.835, 15.243], [3.534, 8.536, 15.165], [4.29, 5.282, 17.846], [7.421, 8.473, 14.791], [3.394, 5.719, 15.824], [7.851, 9.379, 12.028], [5.029, 3.123, 14.008], [8.668, 8.948, 16.299], [1.413, 8.576, 15.762], [5.538, 6.972, 16.199], [6.933, 5.544, 14.989], [4.261, 10.041, 11.036], [4.641, 5.205, 14.299], [4.356, 1.064, 14.635], [10.032, 8.036, 17.162], [5.329, 8.694, 15.39], [0.608, 8.278, 12.699]]}, "structure_after_r2SCAN": {"cell_angstrom": [10.5, 10.5, 29.0], "elements": "O O O O O Si Si Si Si O Si Si O O O O O O O O Si Si O O Si Si O O O O Si O O Si Si O O Si O O Si Si Si Si O Si O O O O O O Si Si O O O Si O O O O O Si O O O O O Si O O Hf O Hf Hf Hf Hf O O O O O O O O O O O Hf O O O O O O O O O O O O O O Hf Hf Hf O O O O O Hf Hf Hf O O O O O Hf Hf Hf Hf Hf Hf O Hf O Hf Hf O O O O O Hf Hf O O Hf O O O Ho Ho O O O O O O Ho O Ho Ti Ho O Ho O O O O Ti O", "tags": "011010011110010011100101011000111100001111111011100001110000000000111001221111211121211221222121121212211212212121211212122122221122111121222112111111111111111111111", "positions_angstrom": [[1.5, 6.109, 8.578], [3.805, 3.897, 15.839], [2.31, 8.402, 17.62], [9.453, 1.032, 5.251], [7.148, 7.15, 12.648], [4.208, 8.184, 6.256], [9.647, 2.476, 6.046], [6.652, 5.801, 11.843], [7.22, 8.736, 13.021], [0.095, 5.988, 13.012], [8.061, 4.657, 9.428], [3.072, 6.487, 8.445], [7.533, 4.379, 7.948], [7.026, 4.628, 12.878], [8.498, 3.562, 5.633], [2.8, 2.696, 7.57], [2.678, 1.886, 9.979], [10.113, 9.507, 14.536], [5.264, 2.789, 11.258], [9.347, 2.106, 7.609], [7.524, 4.675, 6.361], [6.763, 2.207, 10.882], [7.769, 8.031, 7.69], [3.175, 4.338, 10.756], [6.704, 9.218, 7.72], [10.498, 6.476, 8.91], [5.061, 5.866, 11.674], [3.265, 4.152, 5.486], [8.193, 6.123, 5.977], [9.105, 8.671, 5.45], [3.499, 2.785, 11.09], [7.801, 1.606, 12.012], [9.134, 0.499, 9.802], [8.75, 0.406, 11.398], [9.963, 10.041, 5.763], [0.976, 9.902, 5.243], [5.645, 8.907, 6.535], [2.952, 1.328, 8.435], [6.481, 0.828, 10.127], [1.784, 10.544, 13.738], [3.566, 5.864, 11.145], [0.809, 7.001, 11.941], [0.394, 9.94, 13.172], [0.16, 5.842, 14.669], [9.579, 5.161, 9.159], [2.338, 2.895, 6.014], [10.16, 0.473, 12.192], [3.662, 6.82, 9.871], [2.372, 6.508, 12.026], [3.351, 7.867, 7.61], [0.69, 3.065, 5.882], [9.98, 10.101, 7.385], [4.397, 5.188, 6.124], [5.203, 10.371, 9.805], [5.883, 9.078, 9.111], [3.18, 2.372, 12.589], [5.934, 4.643, 5.921], [2.359, 10.478, 5.858], [3.961, 5.355, 7.693], [3.424, 9.337, 5.436], [2.252, 0.192, 7.491], [2.692, 1.472, 5.264], [4.458, 0.77, 8.699], [8.807, 7.499, 6.583], [10.143, 7.243, 7.446], [4.354, 6.725, 5.51], [0.124, 7.093, 10.446], [7.732, 3.244, 10.129], [7.336, 5.763, 10.368], [9.003, 0.622, 8.166], [7.481, 0.161, 7.737], [5.759, 9.386, 13.272], [4.258, 5.61, 23.012], [5.408, 3.859, 23.436], [8.48, 9.11, 19.349], [5.425, 3.771, 17.228], [0.682, 7.213, 18.207], [0.409, 0.88, 17.947], [10.658, 3.869, 23.44], [4.261, 10.926, 19.521], [9.952, 5.466, 18.16], [1.818, 2.506, 17.656], [2.966, 3.867, 23.387], [1.85, 7.318, 19.83], [5.729, 5.611, 21.622], [1.61, 10.886, 16.479], [9.657, 7.516, 19.525], [5.728, 9.112, 21.62], [10.655, 10.868, 23.435], [5.69, 0.501, 18.005], [8.213, 10.866, 23.386], [8.255, 9.116, 21.428], [5.729, 2.114, 21.617], [1.728, 0.443, 19.535], [2.963, 10.864, 23.383], [6.237, 10.47, 16.139], [0.572, 4.364, 15.384], [3.007, 2.119, 21.428], [1.409, 6.795, 15.176], [3.006, 9.118, 21.423], [7.608, 3.904, 19.836], [5.405, 10.863, 23.433], [5.403, 7.361, 23.435], [1.976, 5.6, 17.698], [5.859, 7.292, 18.055], [1.594, 10.869, 21.91], [3.135, 2.159, 19.272], [8.256, 5.615, 21.431], [10.654, 7.365, 23.436], [9.164, 10.968, 16.7], [8.211, 7.369, 23.386], [6.5, 3.933, 15.593], [6.847, 3.863, 21.91], [8.234, 2.062, 19.274], [1.597, 3.869, 21.912], [4.888, 9.103, 17.914], [7.089, 7.39, 19.777], [8.258, 2.118, 21.429], [7.032, 10.782, 19.66], [8.215, 3.866, 23.387], [3.288, 5.485, 19.326], [4.256, 9.112, 23.009], [9.506, 9.116, 23.014], [8.325, 5.728, 19.296], [6.843, 7.363, 21.911], [9.509, 5.615, 23.015], [2.962, 7.368, 23.379], [4.261, 2.112, 23.011], [4.425, 3.774, 19.244], [0.636, 4.098, 17.359], [6.844, 10.864, 21.91], [0.478, 9.118, 21.624], [1.882, 3.904, 19.812], [7.087, 5.619, 17.757], [9.544, 10.797, 19.369], [4.39, 7.269, 19.563], [9.51, 2.118, 23.015], [3.325, 9.022, 19.261], [0.479, 2.122, 21.624], [3.007, 5.613, 21.426], [1.592, 7.367, 21.907], [4.304, 1.882, 17.413], [9.833, 2.672, 18.184], [0.477, 5.617, 21.622], [2.893, 1.939, 15.606], [3.842, 10.598, 13.018], [7.657, 8.677, 17.572], [6.786, 2.272, 17.943], [9.222, 6.23, 15.234], [3.765, 9.046, 14.923], [4.563, 5.704, 17.604], [7.632, 8.678, 14.615], [3.58, 6.138, 15.648], [8.102, 9.477, 11.895], [5.208, 3.521, 13.821], [8.869, 9.379, 16.075], [1.651, 9.005, 15.548], [5.696, 7.382, 15.965], [7.112, 5.903, 14.882], [4.249, 10.079, 11.018], [4.875, 5.622, 14.178], [4.609, 1.46, 14.497], [10.293, 8.66, 17.075], [5.575, 9.11, 15.224], [0.783, 8.536, 12.446]]}, "notes_on_the_results": {"known_limit": "Where our DFT code holds a lanthanide's 4f shell in the core, it uses pslibrary's PAW files with an added f projector. That projector was set by agreement with VASP, so a repeat in VASP isn't wholly independent. "}, "run_times": ["melt and quench of 2 cells with the learned potential PET-MAD, 64 runs (165 atoms): 2,099 to 6,058 s each on 4 vCPUs (AMD EPYC, Intel Xeon).", "r²SCAN relaxation in our DFT code, 128 runs (165 atoms): 140 to 911 s each on 16 vCPUs (AMD EPYC, Intel Xeon).", "HSE06 single point in our DFT code, 4 runs (165 atoms): 481 to 736 s each on 16 vCPUs (AMD EPYC)."]}